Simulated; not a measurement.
{"formula": "KMnF3", "space_group": "Pm-3m", "property": "the elastic constants, and the bulk, shear and Young's moduli", "method": {"name": "small strains, starting from the crystal as relaxed in MS2", "program": "VASP 6.6.1", "run_in": "MS2", "as_run": ["VASP strained the relaxed crystal, in MS2."], "in_general": "The cell is strained slightly along each independent direction, its atoms are relaxed, and the elastic constants are read from the stresses, in the ground state's own method and magnetic order. The moduli are Hill's means for a dense polycrystal at 0 K. They say how a perfect crystal gives at first, and nothing of when it yields or breaks. Our DFT code, VASP or ABINIT gives the forces and stresses, and our own scripts fit the constants to them. Outside our DFT code they also relax the atoms, and they correct VASP's stress for its cutoff."}, "notes": ["VASP strained the relaxed crystal, in MS2."], "structure": {"cell": {"a": 4.192}, "sites": [["K", "1a", 0, 0, 0], ["Mn", "1b", 0.5, 0.5, 0.5], ["F", "3c", 0, 0.5, 0.5]], "relaxed_in": "MS2", "starting_structure": "a measured one from the Crystallography Open Database"}, "values": {"bulk_modulus_in_GPa": 69, "shear_modulus_in_GPa": 30, "Young's_modulus_in_GPa": 78}, "notes_on_the_results": {"notes": ["Elastic constants in GPa (atoms relaxed under strains of about 1%): C₁₁ = 123, C₁₂ = 42.3, C₄₄ = 24.1.", "A polycrystal, by Hill's mean: bulk modulus 69.2 GPa, shear modulus 29.6 GPa, Young's modulus 77.8 GPa, Poisson's ratio 0.31."]}, "run_times": {"this_calculation": ["The learned potential PET-OMat, finite-difference Hessian to precondition DFT's relaxation, 3 runs (10 atoms): 1 s each on 4 vCPUs (Intel Xeon), summing to 3 s.", "VASP, MS2 relaxation in a fixed cell for the elastic constants, 3 runs (10 atoms, 5×5×5 k-mesh, spin-polarised, 1 step): 3.2 to 9.8 min each on 16 vCPUs (AMD EPYC), summing to 17 min.", "Together these used 4.4 vCPU-hours."]}}